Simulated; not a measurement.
{"formula": "Ca5AgAu2", "space_group": "I4/mcm", "property": "plasma frequency and Fermi velocity", "method": {"name": "r²SCAN", "program": "The DFT code and BoltzTraP2 26.3.1", "known_error": "In our tests on 28 metals, its plasma frequencies missed the measured ones by 13% in the median and were mostly too high, most of all in the magnets Fe and FeSn, at 1.7 and 2.6 times the measured."}, "notes": ["BoltzTraP2 interpolated the bands from 2266 irreducible k-points. The sums over the Fermi surface are at 300 K, without spin–orbit coupling. The plasma frequency is Drude's, unscreened. All electrons are taken to have one mean free path λ, which isn't calculated. Correlations that make electrons heavier are left out."], "structure": {"cell": {"a": 7.904, "c": 14.632}, "sites": [["Ca", "4c", 0, 0, 0], ["Ca", "16l", 0.1676, 0.6676, 0.1414], ["Ag", "4a", 0, 0, 0.25], ["Au", "8h", 0.3701, 0.8701, 0]], "relaxed_in": "r²SCAN", "starting_structure": "a calculated one from the Alexandria database"}, "values": {"plasma_frequency_eV": 2.95, "rms_fermi_velocity_1e5_m_per_s": 4.06, "resistivity_times_mean_free_path_1e-16_ohm_m2": 24.3, "lowest_plasma_frequency_eV": 2.81, "highest_plasma_frequency_eV": 3.01, "resistivity_times_mean_free_path_along_best_axis_1e-16_ohm_m2": 23.5, "resistivity_times_mean_free_path_along_worst_axis_1e-16_ohm_m2": 26.3}, "ground_state": {"method": "r²SCAN", "program": "dft", "energy_above_hull_meV_per_atom": 0, "magnetic_order": "none"}, "notes_on_the_results": {"notes": ["The plasma frequency is 3.01 eV in the ab plane and 2.81 along c, with a root mean square of 2.95. On their own k-mesh, these sums have 0.58 states per eV and atom at the Fermi level.", "The resistivity times λ is 23.5 × 10⁻¹⁶ Ω m² in the ab plane and 26.3 along c, with a harmonic mean of 24.3."]}, "run_times": {"this_property": ["r²SCAN single point with band energies, 13 runs (16 atoms, 5×5×5 k-mesh): from 15 s (bands at 27 k-points) to 74 s (bands at 851 k-points) on 16 vCPUs (AMD EPYC), summing to 8.5 min.", "BoltzTraP2, band interpolation and Boltzmann transport, 6 runs (16 atoms): from 3 s (8 bands, 27 irreducible k-points) to 50 s (9 bands, 2,266 irreducible k-points) on 4 vCPUs (AMD EPYC), summing to 72 s.", "Together these used 2.4 vCPU-hours."]}}